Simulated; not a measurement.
{"formula": "NaSb(CO3)(SO4)", "space_group": "P2_1", "property": "electric field gradients and quadrupole couplings", "method": {"name": "r²SCAN", "program": "dft", "known_error": "In our tests on 74 crystals, 83 quadrupole couplings of various elements lay typically 10% from the measured ones, and within 25% four times in five, though small ones can be far off."}, "notes": ["The gradients are for atoms at rest. Vzz is the tensor's principal value of largest size. A coupling is the size of eQVzz/h, for the isotope's tabulated quadrupole moment Q (Stone, IAEA, INDC(NDS)-0833, 2021). A site's number counts its element's sites in the structure's order.", "Spin–orbit coupling is left out, which can move the gradients at and beside Sb. In our tests it moved some heavy elements' by next to nothing, and Bi's in Bi₂Se₃ by over half.", "The remaining notes are on the crystal's structure and ground state.", "The gap in r²SCAN is typically 20 to 30% too narrow, by our tests."], "caution": "Some of these results are doubtful; see the notes after them.", "structure": {"cell": {"a": 5.604, "b": 6.687, "c": 9.663, "beta": 93.06}, "sites": [["Na", "2a", 0.268, 0, 0.1909], ["Sb", "2a", 0.1915, 0.7585, 0.63], ["C", "2a", 0.2181, 0.7605, 0.8927], ["S", "2a", 0.2471, 0.278, 0.6051], ["O", "2a", 0.0174, 0.7681, 0.8091], ["O", "2a", 0.0797, 0.4349, 0.656], ["O", "2a", 0.2047, 0.2634, 0.4507], ["O", "2a", 0.1753, 0.0888, 0.6713], ["O", "2a", 0.2209, 0.7817, 0.0171], ["O", "2a", 0.406, 0.729, 0.8178], ["O", "2a", 0.5072, 0.8334, 0.361]], "relaxed_in": "r²SCAN", "starting_structure": "a calculated one from the Materials Project"}, "values": {"sites": {"Na": {"Vzz_1e21_V_per_m2": 0.59, "asymmetry": 0.66, "isotope": "23Na", "quadrupole_coupling_size_MHz": 1.49, "highest_NQR_line_MHz": 0.799}, "Sb": {"Vzz_1e21_V_per_m2": -40.8, "asymmetry": 0.36, "Vzz_axis": "towards a neighbouring O", "isotope": "121Sb", "quadrupole_coupling_size_MHz": 536, "highest_NQR_line_MHz": 157}, "C": {"Vzz_1e21_V_per_m2": 2.55, "asymmetry": 0.87}, "S": {"Vzz_1e21_V_per_m2": -2.67, "asymmetry": 0.32, "isotope": "33S", "quadrupole_coupling_size_MHz": 4.49, "highest_NQR_line_MHz": 2.28}, "O1": {"Vzz_1e21_V_per_m2": 12.1, "asymmetry": 0.51, "isotope": "17O", "quadrupole_coupling_size_MHz": 7.48, "highest_NQR_line_MHz": 2.14}, "O2": {"Vzz_1e21_V_per_m2": 13.5, "asymmetry": 0.41, "isotope": "17O", "quadrupole_coupling_size_MHz": 8.35, "highest_NQR_line_MHz": 2.43}, "O3": {"Vzz_1e21_V_per_m2": 13.4, "asymmetry": 0.37, "isotope": "17O", "quadrupole_coupling_size_MHz": 8.3, "highest_NQR_line_MHz": 2.43}, "O4": {"Vzz_1e21_V_per_m2": 14.4, "asymmetry": 0.17, "isotope": "17O", "quadrupole_coupling_size_MHz": 8.91, "highest_NQR_line_MHz": 2.66}, "O5": {"Vzz_1e21_V_per_m2": -13.1, "asymmetry": 0.45, "isotope": "17O", "quadrupole_coupling_size_MHz": 8.09, "highest_NQR_line_MHz": 2.34}, "O6": {"Vzz_1e21_V_per_m2": 11.5, "asymmetry": 0.29, "isotope": "17O", "quadrupole_coupling_size_MHz": 7.1, "highest_NQR_line_MHz": 2.1}, "O7": {"Vzz_1e21_V_per_m2": 12.7, "asymmetry": 0.04, "isotope": "17O", "quadrupole_coupling_size_MHz": 7.87, "highest_NQR_line_MHz": 2.36}}}, "ground_state": {"method": "r²SCAN", "program": "dft", "energy_above_hull_meV_per_atom": 54, "magnetic_order": "none"}, "notes_on_the_results": {"notes": ["By Löwdin's projections, Sb's p orbital along the axis of Vzz holds 0.73 electrons, and the two across it 0.48 each on average. These counts move charge from anions to cations, so they compare only between sites with like neighbours, and to about 0.03 electron. In our tests such counts followed large changes of a gradient, but not always those of about 10%.", "Where the asymmetry is near 1, Vzz's sign and axis say little.", "The remaining notes are on the crystal's structure and ground state.", "The crystal's relaxation moved far from the starting structure."]}, "run_times": {"this_property": ["r²SCAN single point with electric field gradients (22 atoms, 120 k-points): 13 s on 16 vCPUs (Intel Xeon).", "r²SCAN single point (22 atoms, 120 k-points): 24 s on 16 vCPUs (Intel Xeon).", "Together these used 9.9 vCPU-minutes."]}}